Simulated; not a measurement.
{"formula": "Cs2PuO5", "space_group": "P4/mmm", "property": "refractive index and optical absorption", "method": {"name": "r²SCAN with spin–orbit coupling, by independent particles, with the shift that would give HSE06's gap without the coupling, and without excitons, local fields or phonons", "program": "dft", "known_error": "In our tests it missed 15 measured gaps of compounds of Tl, Pb or Bi by 0.4 eV on average, mostly too low, and eight refractive indices were 4% too high."}, "notes": ["Each transition is smeared by 0.1 eV, which limits how well an onset is placed.", "The remaining notes are on the crystal's structure and ground state.", "Another structure of this formula, one from Alexandria in space group P4/mmm too, with much the same sites, lies 9 meV per atom below the crystal.", "The ground state's two gaps alone don't show whether spin–orbit coupling has inverted the bands.", "Where empty 5f levels set the gap, that in r²SCAN+rVV10 can be far narrower than a hybrid functional's, and we haven't tested it against measurement.", "With spin–orbit coupling a gap in r²SCAN+rVV10 is usually too narrow, unless the bands are inverted, so it needn't be nearer the real one than the gap without."], "caution": "Some of these results are doubtful; see the notes after them.", "structure": {"cell": {"a": 6.57, "c": 4.312}, "sites": [["Cs", "2e", 0, 0.5, 0.5], ["Pu", "1a", 0, 0, 0], ["O", "1b", 0, 0, 0.5], ["O", "4j", 0.2008, 0.2008, 0]], "relaxed_in": "r²SCAN+rVV10", "starting_structure": "a calculated one from the Alexandria database"}, "values": {"refractive_index_at_long_wavelengths": 1.9, "electronic_permittivity": 3.62, "refractive_index_at_589_nm": 2.11, "refractive_index_at_589_nm_by_polarisation": {"across c": 2.0, "along c": 2.32}, "birefringence_at_long_wavelengths": 0.056, "birefringence_at_589_nm": 0.327, "abbe_number": null, "onset_of_direct_absorption_at_1_per_μm_eV": 2.01, "onset_above_band_gap_eV": 0.09, "onset_of_direct_absorption_at_10_per_μm_eV": 3.42, "direct_absorption_at_589_nm_per_μm": 4.0, "efficiency_of_an_ideal_solar_cell_0.5_μm_thick_by_direct_absorption_percent": 18.2}, "ground_state": {"method": "r²SCAN+rVV10", "program": "dft", "energy_above_hull_meV_per_atom": 96, "magnetic_order": "none"}, "notes_on_the_results": {"notes": ["Every transition is moved up by 1.80 eV, which without the coupling would make the least direct gap 2.29 eV, as in HSE06. The coupling narrows r²SCAN's least direct gap by 0.28 eV, to 0.21 eV, which the shift makes 2.01 eV. It narrows r²SCAN's band gap by 0.33 eV, and the same change turns the 2.25 eV in HSE06 into 1.92 eV.", "Up to 9 eV, the mean ε₂, smoothed by 0.1 eV, has 7 peaks, of which the lowest in energy and the most prominent are 0.77 at 2.2 eV, 3.1 at 3.6 eV, 3.0 at 4.5 eV and 2.8 at 6.9 eV.", "Light of 589 nm lies above the direct gap, so the index there is the real part of a complex one, which we haven't tested and which can change fast with the wavelength. The mean index doesn't rise from 656 nm to 486, where it is 2.06 and 1.96, so it has no Abbe number.", "Sunlight (AM1.5G) offers 16.5 mA/cm² above the band gap of 1.92 eV, of which a film 500 nm thick on a mirror, with no reflection at its front, absorbs 12.3 by direct transitions. With only the radiative loss of a perfect absorber with that gap, a film's efficiency would be 18.2%. That is as uncertain as the absorption near the edge.", "Without the coupling, by the same functional and shift, absorption would reach 1 per μm at 2.37 eV, which is 0.12 eV above its band gap of 2.25 eV; the index at 589 nm would be 2.01; a film's efficiency would be 8.8%.", "The shift exceeds the unshifted direct gap with the coupling, so the strength of the absorption near the edge is uncertain. r²SCAN misplaces the f levels of Pu, so the transitions from or to them are unreliable.", "HSE06's own gap with the coupling is 1.65 eV, where this spectrum takes 1.92."]}, "run_times": {"this_property": ["r²SCAN single point, 2 runs (8 atoms): 7 s (48 k-points) and 15 s (192 k-points) on 4 vCPUs (Intel Xeon).", "r²SCAN single point with band energies, 2 runs (8 atoms, 175 k-points): 13 s (bands at 7 k-points) and 21 s (bands at 74 k-points) on 4 vCPUs (Intel Xeon).", "HSE06 single point with band energies (8 atoms, 108 k-points, bands at 4 k-points): 66 s on 16 vCPUs (Intel Xeon).", "r²SCAN+SOC single point with band energies (8 atoms, 72 k-points, with a search for the band edges over many further k-points): 43 s on 16 vCPUs (Intel Xeon).", "r²SCAN+SOC ground state and band symmetries (8 atoms, 96 k-points): 16 s on 16 vCPUs (AMD EPYC).", "r²SCAN+SOC single point with independent-particle optics (8 atoms, 250 k-points, 16,000-point k-mesh for the optics, 94 empty bands): 37 min on 32 vCPUs (Intel Xeon).", "r²SCAN single point with independent-particle optics (8 atoms, 250 k-points, 16,000-point k-mesh for the optics, 47 empty bands): 3.4 min on 16 vCPUs (Intel Xeon).", "r²SCAN single point with independent-particle optics (8 atoms, 180 k-points, 47 empty bands, k·p interpolation between the k-points): 2.4 min on 4 vCPUs (AMD EPYC).", "Together these used 21 vCPU-hours."]}}